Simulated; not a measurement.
{"material": "amorphous Si₆₂C₂₀H₁₃O₅ at 2.374 g/cm³", "family": "covalent amorphous films", "design": {"base": "Si", "second": "C", "second_percent": 20, "third": "O", "third_percent": 5, "fourth": "H", "fourth_percent": 13, "packing": 100}, "nominal_atomic_percent": {"C": 20.0, "H": 13.0, "O": 5.0, "Si": 62.0}, "method": "One cell of this glass, which learned potentials quenched from the melt and DFT then relaxed. One cell's values scatter about the glass's. Springs hindered gas molecules from forming while it was hot, and O from bonding to C or H. The density is an input. So fast a quench leaves far more dangling bonds than a real film has, and the composition may really crystallise or unmix. VASP then calculated the cells in r²SCAN+rVV10 at one k-point, without spin. A cell counts as relaxed if no force is over 0.15 eV/Å. A learned potential proposes how the ions follow a strain or a field, and directions in which it slides are pinned. That can leave one cell's modulus a fifth too high. The moduli are Voigt's averages, an upper bound. Neighbours are counted within 0.4 Å of the sum of their covalent radii but not across four-membered rings, and their means are over the atoms other than hydrogen. The mean bond length averages each kind of bond's median, and leaves out bonds to hydrogen. The formation energy is from the elements' crystals and molecules, whose runs had their own cutoff and k-meshes, with no correction. The electrons' responses are plain r²SCAN's. The spectrum is of independent electrons on a finer mesh, with the empty bands raised by HSE06's shift. The index is at 633 nm, from ε∞ in a finite field, with that spectrum's dispersion. A defect's absorption can pull a cell's index below √ε∞.", "check_against_measurements": {"summary": "Against measurements on deposited films, at their measured densities, this method's mean error, and its root-mean-square error in a change, were: Young's modulus 15% high and 31% (9 cases, and 4 with no value); index 31% high and 76% (10 cases, and 7 with no value); dielectric constant κ 4% low and 23% (13 cases, and 1 with no value). Over amorphous materials of all sorts, they were 1% high and 2% for 50 bond lengths, and 1% high and 13% for 53 coordination numbers. The index did no better than predicting no change. No formation energy or thermal conductivity was compared.", "properties": {"Young's modulus": {"bar": "missed, with an error in a change of 31%, against a bar of 22% and 143% for predicting no change", "least_change_taken_as_resolved": "37%"}, "dielectric constant κ": {"bar": "missed, with an error in a change of 23%, against a bar of 15% and 40% for predicting no change", "least_change_taken_as_resolved": "27%"}, "mean bond length": {"bar": "missed, with an error in a change of 2.7% among films, against a bar of 2% and 22% for predicting no change", "least_change_taken_as_resolved": "4%"}, "mean coordination number": {"bar": "missed, with an error in a change of 13% (15% among films), against a bar of 10% and 69% for predicting no change", "least_change_taken_as_resolved": "17%"}}, "failed": {"refractive index": "an error in a change of 76%, against a bar of 3.5% and 18% for predicting no change"}}, "doubts": ["Its gap in r²SCAN is under 0.25 eV on the spectrum's finer mesh, and defect levels often inflate such a cell's ε∞, which here is 11.0."], "atoms_in_the_cell": {"C": 21, "H": 14, "O": 5, "Si": 66}, "density_g_per_cm3": 2.374, "youngs_modulus_gpa": 128.868, "mean_coordination": 3.891, "mean_bond_length_angstrom": 2.107, "formation_energy_ev_per_atom": -0.001, "pressure_gpa": -1.426, "bulk_modulus_gpa": 76.354, "shear_modulus_gpa": 52.871, "electronic_dielectric_constant": 10.983, "hse06_gap_between_levels_at_gamma_ev": 0.502, "failures": [], "structure_from_the_learned_potential": {"cubic_cell_side_angstrom": 11.545, "positions_angstrom": {"C": [[11.236, 4.272, 10.924], [9.344, 8.887, 1.691], [0.82, 9.751, 1.997], [2.498, 7.224, 2.919], [0.012, 6.716, 1.372], [2.26, 7.86, 11.32], [5.215, 6.175, 1.733], [0.126, 6.825, 9.003], [9.108, 4.927, 8.667], [8.168, 6.161, 2.339], [4.793, 6.237, 10.405], [11.284, 9.265, 10.95], [4.285, 9.273, 1.644], [2.616, 4.972, 0.612], [9.418, 6.967, 10.839], [6.952, 7.977, 0.269], [4.958, 9.577, 10.381], [7.126, 7.466, 8.94], [5.077, 3.055, 0.53], [6.803, 8.692, 3.167], [7.304, 4.958, 11.077]], "H": [[4.619, 2.48, 3.276], [0.721, 8.017, 4.781], [1.65, 9.035, 8.913], [10.25, 10.51, 3.722], [11.193, 9.567, 5.274], [10.882, 4.577, 6.649], [8.613, 10.965, 7.796], [2.517, 2.324, 1.432], [2.766, 0.01, 2.665], [10.273, 11.422, 1.579], [6.471, 4.078, 2.949], [5.901, 11.161, 8.593], [11.391, 10.459, 7.662], [3.478, 8.971, 6.241]], "O": [[9.32, 7.987, 4.476], [2.468, 10.566, 11.336], [0.393, 0.429, 11.376], [3.596, 4.776, 3.534], [0.507, 4.332, 2.253]], "Si": [[10.438, 7.918, 0.482], [0.673, 3.581, 9.4], [3.968, 3.616, 8.306], [5.617, 1.387, 6.264], [0.935, 8.251, 9.956], [9.18, 4.802, 3.22], [10.049, 2.866, 0.105], [5.559, 5.023, 0.172], [5.982, 7.276, 7.439], [8.897, 1.227, 5.151], [4.589, 10.454, 8.774], [6.17, 6.061, 5.3], [4.13, 4.91, 5.116], [10.866, 1.919, 8.43], [6.137, 10.943, 11.379], [6.488, 5.58, 2.926], [3.49, 9.279, 11.509], [8.853, 8.074, 9.299], [7.73, 1.268, 2.989], [7.614, 2.727, 6.388], [10.38, 5.675, 9.923], [1.927, 10.503, 3.355], [2.203, 5.723, 6.284], [8.165, 4.764, 5.36], [5.343, 1.795, 8.547], [5.046, 11.075, 1.853], [9.956, 8.915, 5.741], [7.41, 5.539, 9.251], [4.857, 9.226, 6.766], [5.552, 8.222, 4.465], [8.08, 9.515, 0.356], [8.038, 6.413, 0.42], [1.114, 0.473, 5.009], [3.455, 5.769, 2.218], [11.303, 5.662, 2.99], [5.137, 5.508, 8.706], [6.293, 10.768, 5.659], [9.687, 5.428, 6.962], [0.892, 10.484, 0.261], [0.73, 5.029, 0.762], [7.935, 3.181, 10.774], [8.486, 7.92, 3.035], [9.67, 2.573, 2.412], [10.412, 7.503, 7.634], [3.527, 8.747, 3.288], [9.705, 10.114, 10.287], [1.578, 5.682, 8.643], [5.886, 7.879, 10.311], [2.791, 0.492, 8.34], [1.311, 6.728, 4.348], [6.044, 1.833, 10.853], [8.53, 10.72, 6.32], [3.206, 3.136, 0.394], [2.866, 3.477, 6.312], [1.413, 7.909, 1.546], [0.553, 0.2, 7.333], [5.454, 1.994, 2.15], [10.952, 2.021, 4.353], [8.732, 3.062, 8.513], [10.532, 10.167, 2.322], [2.625, 2.412, 9.786], [2.958, 6.213, 10.723], [10.574, 0.864, 10.512], [3.168, 1.222, 6.062], [5.749, 8.058, 1.677], [6.706, 10.601, 3.341]]}}, "structure_relaxed_by_dft": {"cubic_cell_side_angstrom": 11.545, "positions_angstrom": {"C": [[11.255, 4.255, 10.918], [9.332, 8.899, 1.708], [0.813, 9.745, 2.006], [2.494, 7.214, 2.902], [11.544, 6.7, 1.375], [2.248, 7.856, 11.305], [5.218, 6.169, 1.716], [0.098, 6.829, 8.996], [9.073, 4.914, 8.668], [8.181, 6.164, 2.343], [4.783, 6.236, 10.397], [11.283, 9.268, 10.959], [4.277, 9.275, 1.623], [2.616, 4.968, 0.587], [9.409, 6.974, 10.846], [6.958, 7.984, 0.268], [4.951, 9.555, 10.353], [7.124, 7.474, 8.97], [5.073, 3.053, 0.521], [6.779, 8.681, 3.166], [7.299, 4.956, 11.084]], "H": [[4.565, 2.5, 3.284], [0.79, 8.006, 4.851], [1.652, 9.013, 8.88], [10.256, 10.494, 3.756], [11.244, 9.523, 5.29], [10.894, 4.612, 6.641], [8.645, 11.004, 7.764], [2.483, 2.301, 1.379], [2.767, 0.026, 2.718], [10.26, 11.441, 1.625], [6.499, 4.097, 2.995], [5.611, 11.348, 8.575], [11.268, 10.444, 7.7], [3.457, 9.097, 6.153]], "O": [[9.324, 7.979, 4.488], [2.459, 10.563, 11.345], [0.393, 0.426, 11.382], [3.593, 4.757, 3.501], [0.525, 4.332, 2.26]], "Si": [[10.431, 7.916, 0.492], [0.695, 3.573, 9.36], [4.091, 3.565, 8.255], [5.578, 1.322, 6.292], [0.921, 8.263, 9.947], [9.181, 4.807, 3.251], [10.084, 2.865, 0.154], [5.553, 5.03, 0.173], [6.046, 7.27, 7.423], [8.948, 1.22, 5.14], [4.498, 10.368, 8.72], [6.173, 6.087, 5.298], [4.173, 4.891, 5.068], [10.857, 1.902, 8.438], [6.116, 10.93, 11.334], [6.481, 5.602, 2.947], [3.481, 9.272, 11.494], [8.843, 8.1, 9.313], [7.734, 1.267, 2.981], [7.576, 2.704, 6.326], [10.363, 5.672, 9.935], [1.923, 10.492, 3.365], [2.237, 5.654, 6.302], [8.139, 4.771, 5.381], [5.922, 2.146, 8.459], [5.041, 11.078, 1.831], [9.978, 8.899, 5.732], [7.392, 5.56, 9.266], [4.861, 9.167, 6.7], [5.499, 8.249, 4.465], [8.07, 9.536, 0.373], [8.036, 6.417, 0.434], [1.044, 0.415, 5.024], [3.455, 5.763, 2.194], [11.315, 5.655, 3.006], [5.119, 5.541, 8.679], [6.322, 10.756, 5.649], [9.676, 5.425, 6.965], [0.887, 10.478, 0.279], [0.739, 5.026, 0.764], [7.979, 3.194, 10.874], [8.476, 7.922, 3.046], [9.715, 2.577, 2.477], [10.375, 7.505, 7.644], [3.515, 8.744, 3.266], [9.678, 10.108, 10.305], [1.553, 5.687, 8.615], [5.883, 7.868, 10.327], [2.675, 0.385, 8.354], [1.333, 6.706, 4.366], [6.082, 1.842, 10.849], [8.551, 10.718, 6.294], [3.185, 3.124, 0.353], [2.954, 3.431, 6.259], [1.404, 7.893, 1.538], [0.5, 0.141, 7.353], [5.39, 1.971, 2.163], [11.016, 2.185, 4.5], [8.705, 3.042, 8.567], [10.529, 10.166, 2.344], [2.676, 2.387, 9.713], [2.95, 6.21, 10.707], [10.564, 0.854, 10.538], [3.136, 1.151, 6.108], [5.751, 8.061, 1.656], [6.695, 10.59, 3.324]]}}, "run_times": ["melt and quenches on learned NEPs in LAMMPS, and an anneal on PET-MAD-S 1.6, 6 runs (106 to 110 atoms): 3,711 to 5,839 s each on 4 vCPUs (AMD EPYC, Intel Xeon).", "r²SCAN+rVV10 relaxation in VASP, 5 runs (106 to 110 atoms): 366 to 942 s each on 16 vCPUs (AMD EPYC).", "r²SCAN response to a field in VASP, with no result: 74 s on 16 vCPUs (AMD EPYC).", "r²SCAN+rVV10 elastic constants in VASP, 5 runs (106 to 110 atoms): 756 to 1,609 s each on 16 vCPUs (AMD EPYC, Intel Xeon).", "HSE06 levels in VASP, 3 runs (106 to 110 atoms): 117 to 150 s each on 16 vCPUs (AMD EPYC).", "r²SCAN optical spectrum in VASP, 3 runs (106 to 110 atoms): 561 to 924 s each on 16 vCPUs (AMD EPYC).", "r²SCAN response to a field in VASP, 2 runs (106 to 110 atoms): 2,113 to 2,523 s each on 16 vCPUs (AMD EPYC).", "r²SCAN+rVV10 force constants in VASP, 2 runs (106 to 110 atoms): 678 to 738 s each on 16 vCPUs (AMD EPYC, Intel Xeon).", "r²SCAN response to a field in VASP (again, by damped steps, as the Born charges had missed their sum rule) (106 atoms): 5,357 s on 16 vCPUs (AMD EPYC)."]}